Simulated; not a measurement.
{"formula": "Ba(O2)5", "space_group": "P4/mmm", "property": "lattice thermal conductivity", "of": {"temperature_K": 300}, "method": {"name": "harmonic phonons by finite displacements in r²SCAN+rVV10", "program": "Our DFT code for the forces and phonopy 4.13 for the interpolation, with our own scripts for the force constants and sums", "known_error": "In our tests of r²SCAN, 11 of 136 crystals with a measured structure had an imaginary mode, and in 7 crystals whose lowest mode was at 20i to 73i cm⁻¹, VASP's lay within 9 cm⁻¹ of it."}, "notes": ["The remaining notes are on the crystal's structure and ground state.", "A real form can lie above another if it is made at high pressure or temperature. DFT can also misrank two forms, as r²SCAN puts rutile above anatase, and hcp Co above bcc.", "Where the moments lie on non-metals, the gap in r²SCAN+rVV10 can be far narrower than a hybrid functional's.", "r²SCAN+rVV10 can choose the wrong magnetic order, or give one to a crystal that really has none."], "caution": "Some of these results are doubtful; see the notes after them.", "values": {"conductivity_W_per_m_K": null}, "structure": {"cell": {"a": 6.147, "c": 5.133}, "sites": [["Ba", "1a", 0, 0, 0], ["O", "2h", 0.5, 0.5, 0.1176], ["O", "8s", 0.3989, 0, 0.2035]], "relaxed_in": "r²SCAN+rVV10", "starting_structure": "a calculated one from the Alexandria database"}, "ground_state": {"method": "r²SCAN+rVV10", "program": "our DFT code", "energy_above_hull_meV_per_atom": 189, "magnetic_order": "antiferromagnetic", "kind_of_order_is_decided_in_this_method": false}, "notes_on_the_results": {"notes": ["No conductivity was calculated, since the Boltzmann equation needs every phonon to be real.", "With so small a gap the electrons are smeared by 0.15 eV, as a metal's are, which can put some of them across it.", "There are imaginary modes at 6 of the 6 wavevectors that were calculated. The lowest calculated mode is 71i cm⁻¹ at X. It has 100% of its kinetic energy on O, and moves the atoms mostly perpendicular to c. O moves furthest. So the crystal would distort at 0 K, unless zero-point motion prevents it. Heat can make such a structure stable, which harmonic phonons can't show.", "The remaining notes are on the crystal's structure and ground state.", "Another structure of this formula, one from the Materials Project in space group P4/mcc, lies 22 meV per atom below the crystal.", "The magnetic order is undecided, since the lowest states are too close to rank with confidence."]}, "run_times": {"this_property": ["Our DFT code, r²SCAN+rVV10 single point, 62 runs (spin-polarised): from 17 s (22 atoms, 192 k-points) to 5.6 min (44 atoms, 216 k-points) on 16 vCPUs (AMD EPYC), summing to 2.7 h.", "phonopy, phonon spectrum and thermal properties from given force constants (11 atoms): 2 s on 4 vCPUs (AMD EPYC).", "phonopy, phonon density of states from given force constants (11 atoms): 2 s on 4 vCPUs (AMD EPYC).", "Together these used 44 vCPU-hours."]}}